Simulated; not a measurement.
{"formula": "Ca3PdAl3Ge2", "space_group": "P-62m", "property": "orbital make-up of the electronic states", "method": {"name": "r²SCAN, with Löwdin's projections of the states", "program": "our DFT code", "known_error": "In our tests on 61 crystals, our DFT code and VASP agreed within 0.05 eV on a centre and 1 point on a share nine times in ten, but another choice of orbitals often changes a share by 10 to 60% of itself, and typically moves a centre by 0.1 eV, or by 0.3 for an early metal's d and 0.7 for a metal's p."}, "notes": ["Our DFT code projects the states on free atoms' orbitals, made orthogonal by Löwdin's method, and our own script averages over energy, so counts and shares are approximate.", "A shell's centre is the mean energy of the middle 80% of its filled states, over all its element's atoms, and its marks are the means around their 10% and 90% points. Its count includes its share of the bonds, so a formally empty shell has one too.", "Energies are from the Fermi level, and states are counted down to −12 eV, or −17 for Al 3p, Ge 4s and Ge 4p. A shell may have gaps between its marks, so its centre is a mean and needn't be a level. Weight in a distant band can pull a mark far out, and the centre too.", "Densities of states are of both spins, and are converged to about 5%, except beside narrow peaks and in dips. Those at the Fermi level are averaged over about 0.1 eV, so beside a steep edge they take in its tail.", "The rest of the states lies in shells that aren't named, such as most elements' outer s, or in no orbital, as between the atoms. Most metals' empty p shells aren't projected on, so their neighbours' counts and shares take in part of that weight.", "The empty d shell of Ca is projected on for the shares, and not for the counts.", "The d shell of Ca is wide enough to take in part of the neighbours' states, so its weight at the Fermi level can be too high."], "values": {"filled_shells": {"Pd 4d": {"electrons_per_atom": 9.4, "centre_eV": -3.32, "lower_mark_eV": -4.4, "upper_mark_eV": -2.4}, "Al 3p": {"electrons_per_atom": 2.4, "centre_eV": -2.79, "lower_mark_eV": -7.5, "upper_mark_eV": -0.3}, "Ge 4s": {"electrons_per_atom": 1.5, "centre_eV": -8.24, "lower_mark_eV": -9.4, "upper_mark_eV": -3.8}, "Ge 4p": {"electrons_per_atom": 3.6, "centre_eV": -2.03, "lower_mark_eV": -4.7, "upper_mark_eV": -0.6}}, "states_at_the_fermi_level_per_eV_per_atom": 0.33, "mean_states_per_eV_per_atom_in_ranges_from_the_fermi_level": {"−1.5 to 0 eV": 0.51, "−0.3 to 0 eV": 0.59, "0 to 0.3 eV": 0.21, "0 to 1.5 eV": 0.25}, "shares_at_the_fermi_level_percent": {"Al 3p": 34, "Ca 3d": 27, "Ge 4p": 23, "Pd 4d": 3, "Ge 4s": 1, "the rest": 13}, "states_at_the_fermi_level_per_eV_per_atom_of_its_element": {"Ca 3d": 0.27, "Pd 4d": 0.077, "Al 3p": 0.33, "Ge 4s": 0.01, "Ge 4p": 0.34}}, "structure": {"cell": {"a": 6.943, "c": 4.394}, "sites": [["Ca", "3f", 0.4245, 0, 0], ["Pd", "1a", 0, 0, 0], ["Al", "3g", 0.7683, 0, 0.5], ["Ge", "2d", "1/3", "2/3", 0.5]], "relaxed_in": "r²SCAN", "starting_structure": "a calculated one from the Open Quantum Materials Database"}, "ground_state": {"method": "r²SCAN", "program": "our DFT code", "energy_above_hull_meV_per_atom": 1, "magnetic_order": "none"}, "notes_on_the_results": {"notes": ["Within 1.5 eV of the Fermi level the density of states, per eV and atom and averaged over about 0.1 eV, is highest (0.65) at −0.25 eV. It stays above half of that from −2.58 to +0.03 eV, which reaches beyond those 1.5 eV. Within 1.5 eV of the Fermi level it is lowest (0.080) at +0.60 eV."]}, "run_times": {"this_property": ["Our DFT code, r²SCAN single point with density of states, 2 runs (9 atoms, 288 k-points, 1,815-point k-mesh for the density of states): 17 to 20 s each on 16 vCPUs (AMD EPYC).", "Of these, the runs added for the analysis of the shells (methods run: r²SCAN) used 4.5 vCPU-minutes.", "Of these, the runs added for the analysis of the Fermi level (methods run: r²SCAN) used 5.3 vCPU-minutes.", "A calculation may also rest on runs that weren't added for it."]}}